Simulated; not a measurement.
{"formula": "KSmF4", "space_group": "Pnma", "property": "surface energy and band edges", "of": {"face": "(0 0 1)", "termination": "K, with F at 0.16 Å beneath it as cut"}, "method": {"name": "r²SCAN on a slab, with HSE06 for the band edges that are marked so", "program": "our DFT code", "known_error": "In our tests on ten faces, ionisation energies were on average 0.4 eV off in HSE06 and 0.8 in r²SCAN, and up to 1.1 and 1.7 too low (MgO), and seven faces' affinities 0.3 and 0.4 eV off on average, and up to 0.9 and 1.2; the surface energy is untested."}, "notes": ["The band edges are the crystal's own, and leave out the face's states in the gap.", "The cut breaks 26.5 K–F (2.64 to 2.71 Å) bonds per nm², for the two new faces together.", "The band edges leave out the 4f levels of Sm, which may really lie in the gap and set the ionisation energy or the affinity.", "The slab is bare and stoichiometric. A learned potential (PET-OMat) chose its cut and starting positions, from which r²SCAN relaxed it, with its middle held. A reconstruction may have been missed.", "The remaining notes are on the crystal's structure and ground state.", "Sm is calculated as trivalent, with its 4f electrons held in the core, so their moment and levels are left out. Its PAW file is pslibrary's, regenerated with an added f projector that was set by agreement with VASP.", "Sm's empty 4f level may really lie below the conduction band, and narrow the gap.", "The gap in r²SCAN is usually too narrow, unless a real 4f level lies inside it."], "caution": "Some of these results are doubtful; see the notes after them.", "structure": {"cell": {"a": 6.154, "b": 3.673, "c": 15.447}, "sites": [["K", "4c", 0.2226, 0.25, 0.2024], ["Sm", "4c", 0.2514, 0.25, 0.9401], ["F", "4c", 0.0045, 0.25, 0.058], ["F", "4c", 0.0913, 0.25, 0.8082], ["F", "4c", 0.1045, 0.25, 0.3669], ["F", "4c", 0.1357, 0.25, 0.5367]], "relaxed_in": "r²SCAN", "starting_structure": "a measured one from the Crystallography Open Database", "slab": {"atoms": 48, "thickness_A": 30.9, "surface_cell": {"a": 3.67, "b": 6.15, "gamma": 90.0}}}, "values": {"surface_energy_J_per_m2": 0.46, "ionisation_energy_eV": 7.0, "electron_affinity_eV": -1.2, "ionisation_energy_hse06_eV": 8.08, "electron_affinity_hse06_eV": -1.45, "filled_surface_states_above_valence_top_eV": 0.25, "tensile_surface_stress_averaged_over_directions_N_per_m": 0.1, "outer_atoms_move_out_from_slab_middle_A": {"K": -0.15}}, "ground_state": {"method": "r²SCAN", "program": "our DFT code", "energy_above_hull_meV_per_atom": 0, "magnetic_order_without_4f_moments": "none"}, "notes_on_the_results": {"notes": ["The slab's lowest empty level lies 1.4 eV below the crystal's conduction band. It isn't counted as a state of the face, since it is bound by under 0.7 eV, if at all, and so probably spreads into the vacuum.", "The gap is wider than any in our tests, so the band edges may be off by more than in those.", "The remaining notes are on the crystal's structure and ground state.", "Learned potentials relaxed some other structures of this formula and put them higher, and DFT didn't calculate them, so one may still be lower."]}, "run_times": {"this_property": ["The learned potential PET-OMat, first guess at the structure, which DFT may not use (24 atoms): 14 s on 4 vCPUs (AMD EPYC).", "The learned potential PET-OMat, screening and relaxations of candidate slabs, 4 runs: from 2.1 min (at most 128 atoms, 1 face) to 10 min (at most 128 atoms, 15 faces) on 16 vCPUs, summing to 21 min.", "Our DFT code, r²SCAN relaxation in a fixed cell, 6 runs (cell with vacuum): from 20 s (24 atoms, 15 k-points, 5 steps) to 99 s (120 atoms, 5 k-points, 5 steps) on 16 vCPUs (Intel Xeon), summing to 4.5 min.", "Our DFT code, r²SCAN single point, 6 runs: from 21 s (24 atoms, 8 k-points, cell with vacuum) to 58 s (48 atoms, 4 k-points, cell with vacuum) on 4 vCPUs (Intel Xeon), summing to 4.1 min.", "Our DFT code, r²SCAN single point, 6 runs (cell with vacuum): from 21 s (72 atoms, 4 k-points) to 1.9 min (120 atoms, 12 k-points) on 16 vCPUs (Intel Xeon), summing to 5.3 min.", "Our DFT code, r²SCAN single point with band energies, 3 runs (cell with vacuum): from 1.7 min (48 atoms, 24 k-points, bands at 26 k-points) to 4.5 min (120 atoms, 12 k-points, bands at 15 k-points) on 16 vCPUs (Intel Xeon), summing to 8.0 min.", "Our DFT code, r²SCAN single point with band energies, 2 runs (24 atoms, bands at 1 k-point): 14 s (18 k-points) and 21 s (24 k-points) on 4 vCPUs (Intel Xeon).", "Our DFT code, HSE06 single point with band energies (24 atoms, 18 k-points, bands at 2 k-points): 1.8 min on 16 vCPUs (Intel Xeon).", "Our DFT code, HSE06 single point, 3 runs (cell with vacuum): from 3.3 min (24 atoms, 8 k-points) to 3.7 h (72 atoms, 4 k-points) on 16 vCPUs (Intel Xeon), summing to 4.1 h.", "Together these used 77 vCPU-hours.", "These runs were for 3 cuts of its faces together."]}}